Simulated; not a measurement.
{"material": "amorphous SiO₂/largely crystalline HfO₂ with an oxide layer of 75% Sr and 25% Al", "family": "dipole layers between amorphous silica and largely crystalline hafnia", "design": {"dopant": "Al", "codopant": "Sr", "share": 75}, "added_cations_1e14_per_cm2": {"Al": 1.81, "Sr": 5.44}, "method": "Learned potentials made this structure. NEP89 quenched the two films, and PET-MAD relaxed them, and then, with every mass set to 25 u, melted the middle of the stack at 5000 K, held it at 3200 K for 4.5 ps, cooled it to 1400 K in 9 ps and then to 100 K, and relaxed it. r²SCAN at 500 eV (PAW, Γ point, dipole correction) then relaxed it for up to 12 steps, towards 0.12 eV/Å. Atoms tagged 0 stayed where the potentials put them, and those tagged 2 moved as one body. The undoped stacks' and crystalline oxides' values were calculated beforehand in the DFT code, with the same PAW files. A threshold shift is the vacuum step of a blank, which is the same stack with a layer of HfO₂, less this stack's.", "check_against_measurements": "This method missed its check: for six elements, differences between mean shifts were 0.32 V off, where 0.25 was allowed and predicting no change gives 0.44. That supports a large change's direction, and not its size. The other quantities are unchecked. Measured with Al alone, in other stacks: +40 mV for each 10¹⁴/cm² (Suarez-Segovia et al., IEEE Electron Device Letters), and +0.12 V for 0.56 nm of its oxide (Zheng et al., IEEE Transactions on Electron Devices, 2022). Measured with Sr alone, in other stacks: the most negative of five caps of unknown dose (Kirsch et al., Applied Physics Letters, 2008), whose shifts were 0.25 to 0.6 V in size (Sivasubramani et al., VLSI Symposium 2007).", "limits": "There is no silicon channel, gate metal or fixed charge, and the layer was put at the interface by hand. The potentials have no explicit long-range electrostatics. PET-MAD's energies favour large dipoles more than r²SCAN's do, so it probably exaggerates differences between layers. The slab's free faces can set its gap. The melt's height is fixed by an assumed volume for each oxide, which the added thickness mostly repeats.", "note": "This is one small glass. Its step scatters from glass to glass by 0.6 to 1.2 V, depending on the layer, so only the mean of many is a prediction. A state's shares are as the DFT code divides it among the atoms, and another division would give other shares.", "zero_of_the_shifts": "The blank only adds HfO₂ to HfO₂, which should shift nothing, yet its vacuum step lies 0.26 ± 0.05 V from that of the stack with no layer, for an unknown cause. So the zero of these shifts is unsure by about that much, and those from the blank were mostly more negative than the measured ones.", "threshold_shift_of_all_cells_V": {"mean": -0.864, "standard_error": 0.083, "cells": 128, "mean_from_the_stack_with_no_layer": -0.599}, "r2SCAN": {"vacuum_step_hafnia_less_silica_eV": -0.133, "slab_gap_eV": 3.876, "highest_filled_state_shares": {"Si": 0.0, "O": 0.95, "Hf": 0.04, "Al": 0.0, "Sr": 0.01}, "lowest_empty_state_shares": {"Si": 0.19, "O": 0.7, "Hf": 0.03, "Al": 0.01, "Sr": 0.07}, "threshold_shift_V": -1.561, "largest_force_left_eV_per_angstrom": 0.993, "dopants": {"Al": {"effective_coordination_number": 3.74, "oxygen_bond_angstrom": 1.767, "share_of_its_oxygens_on_Si": 0.38, "share_of_its_oxygens_on_Hf": 0.5}, "Sr": {"effective_coordination_number": 4.67, "oxygen_bond_angstrom": 2.484, "share_of_its_oxygens_on_Si": 0.41, "share_of_its_oxygens_on_Hf": 0.73}}, "Si_O_Si_bridges": 42, "oxygens_on_one_Si": 12, "O_O_bonds": 0}, "structure_from_the_learned_potentials": {"cell_angstrom": [10.5, 10.5, 29.0], "elements": "Si O O O O O Si O O O O O Si Si O Si O O O Si O O O Si O Si Si Si O O Si Si O Si Si Si O O O Si Si O Si O O Si O O O O O Si O Si O O O O Si O Si O Si O O O O O O O O O O O O O O O Hf Hf O O O O O Hf Hf Hf Hf O O O O O O O Hf O Hf Hf O Hf O Hf Hf O O O O O Hf O O O O O O Hf O O O Hf O O Hf Hf O Hf O O Hf O Hf Hf O Hf O O O O O O Hf Hf Al O O Sr O Sr O Sr Sr O O Sr Sr O O Al O", "tags": "11011111001111111000010010000111011000100000100000101010101000101110011111122212122121211121221121222221222111211212211212111112221221221112221111111111111111111", "positions_angstrom": [[10.206, 1.18, 11.732], [2.635, 3.594, 13.396], [5.498, 1.942, 7.842], [3.951, 5.926, 12.851], [10.23, 10.096, 11.846], [3.676, 7.738, 10.197], [2.659, 6.694, 9.508], [2.136, 1.33, 14.839], [8.62, 5.064, 6.743], [3.021, 6.167, 8.049], [3.429, 1.237, 12.538], [7.279, 3.713, 10.909], [5.007, 8.53, 10.681], [6.273, 2.972, 11.929], [1.235, 5.842, 13.342], [5.824, 7.873, 16.428], [5.8, 5.843, 10.813], [2.45, 4.68, 5.84], [6.457, 4.384, 8.071], [3.416, 8.642, 6.304], [3.221, 0.674, 7.482], [8.092, 5.801, 9.385], [1.993, 8.897, 7.099], [6.089, 3.212, 7.02], [5.753, 7.103, 14.956], [8.752, 9.887, 7.365], [2.376, 6.126, 6.534], [6.188, 8.374, 7.854], [5.011, 3.895, 6.017], [3.769, 1.78, 9.958], [2.644, 5.158, 13.797], [4.352, 1.016, 11.26], [9.232, 0.253, 6.065], [7.411, 5.34, 10.788], [8.405, 2.481, 13.745], [0.744, 7.982, 7.626], [3.233, 3.182, 7.835], [9.786, 8.64, 7.537], [1.21, 7.459, 9.197], [7.53, 5.58, 7.858], [8.826, 3.444, 6.644], [0.48, 1.343, 7.682], [0.002, 1.269, 6.123], [3.533, 9.895, 5.273], [3.04, 5.382, 10.476], [3.462, 3.5, 6.236], [7.404, 2.807, 6.172], [4.726, 8.61, 7.237], [8.807, 0.345, 8.684], [3.287, 2.171, 5.329], [4.818, 3.72, 11.804], [3.953, 1.818, 8.384], [0.879, 1.896, 12.582], [2.821, 0.724, 5.876], [3.16, 5.346, 15.265], [9.991, 2.781, 5.716], [5.907, 1.44, 11.556], [9.069, 2.975, 8.186], [4.398, 5.223, 11.382], [6.768, 6.92, 7.436], [9.789, 1.638, 8.743], [0.836, 6.633, 6.696], [2.272, 2.001, 13.405], [7.237, 9.408, 7.191], [4.396, 9.997, 10.826], [10.317, 1.818, 10.234], [8.757, 1.683, 12.35], [3.229, 7.18, 5.622], [1.272, 0.677, 5.362], [9.38, 3.738, 13.998], [6.851, 3.056, 13.455], [6.125, 8.516, 9.486], [4.013, 3.934, 17.708], [8.882, 1.518, 17.506], [8.849, 2.196, 19.972], [9.947, 5.538, 23.678], [1.89, 5.544, 23.717], [7.458, 3.796, 21.909], [4.317, 3.675, 19.574], [0.742, 0.288, 23.298], [7.146, 0.291, 18.656], [9.984, 3.788, 21.72], [1.891, 9.037, 23.717], [7.213, 7.353, 17.149], [4.691, 5.55, 23.659], [9.447, 0.128, 19.076], [3.322, 9.043, 22.182], [9.925, 4.108, 19.64], [0.37, 7.396, 19.631], [8.299, 5.865, 12.026], [4.693, 2.049, 23.66], [0.807, 8.794, 15.62], [9.984, 7.29, 21.721], [4.732, 7.295, 21.7], [3.809, 0.275, 18.278], [6.395, 1.99, 16.644], [8.575, 5.546, 22.205], [0.817, 5.409, 19.896], [8.574, 2.046, 22.204], [0.742, 7.29, 23.299], [7.46, 7.298, 21.909], [5.983, 0.298, 23.292], [4.691, 9.047, 23.656], [9.699, 5.737, 13.539], [0.743, 3.789, 23.299], [2.204, 0.29, 21.899], [4.732, 3.793, 21.704], [9.675, 6.886, 17.984], [3.466, 8.585, 13.977], [0.673, 9.44, 19.658], [5.984, 3.797, 23.292], [7.795, 4.379, 17.636], [8.626, 5.564, 20.068], [7.131, 5.548, 23.722], [3.092, 2.116, 20.114], [2.206, 3.793, 21.902], [9.947, 9.046, 23.677], [9.517, 8.171, 15.897], [5.8, 9.501, 16.327], [1.893, 2.039, 23.717], [2.16, 7.42, 18.774], [5.984, 7.297, 23.289], [5.899, 6.014, 19.353], [9.625, 7.693, 13.661], [4.239, 7.3, 19.403], [7.554, 0.215, 16.404], [8.694, 8.781, 20.025], [3.323, 2.042, 22.185], [7.134, 2.049, 23.727], [7.456, 0.299, 21.91], [7.324, 2.5, 18.305], [7.131, 9.049, 23.723], [3.322, 5.545, 22.184], [2.21, 0.314, 19.52], [2.203, 7.293, 21.898], [8.574, 9.048, 22.203], [3.521, 9.194, 20.159], [5.784, 2.25, 19.614], [3.491, 5.478, 20.084], [4.731, 0.296, 21.704], [9.951, 2.039, 23.673], [9.982, 0.286, 21.718], [7.45, 7.218, 19.18], [5.352, 0.062, 19.547], [9.182, 5.329, 17.123], [8.12, 9.317, 15.025], [9.362, 6.003, 15.529], [3.153, 9.748, 16.047], [5.941, 8.607, 19.498], [1.266, 8.716, 13.206], [5.641, 8.136, 12.128], [5.508, 4.404, 15.978], [8.075, 9.244, 12.675], [0.756, 1.159, 18.502], [4.509, 7.419, 17.316], [0.229, 2.087, 16.22], [2.163, 5.462, 17.446], [8.496, 1.429, 14.93], [9.136, 9.581, 17.363], [4.739, 7.557, 13.588], [10.453, 4.182, 17.615]]}, "structure_after_r2SCAN": {"cell_angstrom": [10.5, 10.5, 29.0], "elements": "Si O O O O O Si O O O O O Si Si O Si O O O Si O O O Si O Si Si Si O O Si Si O Si Si Si O O O Si Si O Si O O Si O O O O O Si O Si O O O O Si O Si O Si O O O O O O O O O O O O O O O Hf Hf O O O O O Hf Hf Hf Hf O O O O O O O Hf O Hf Hf O Hf O Hf Hf O O O O O Hf O O O O O O Hf O O O Hf O O Hf Hf O Hf O O Hf O Hf Hf O Hf O O O O O O Hf Hf Al O O Sr O Sr O Sr Sr O O Sr Sr O O Al O", "tags": "11011111001111111000010010000111011000100000100000101010101000101110011111122212122121211121221121222221222111211212211212111112221221221112221111111111111111111", "positions_angstrom": [[10.102, 1.213, 11.662], [2.257, 3.73, 12.937], [5.498, 1.942, 7.842], [3.776, 5.991, 12.827], [9.841, 10.161, 11.612], [3.605, 7.827, 10.094], [2.606, 6.721, 9.489], [2.192, 1.838, 14.858], [8.62, 5.064, 6.743], [3.021, 6.167, 8.049], [3.446, 1.386, 12.563], [7.19, 3.835, 10.846], [4.927, 8.577, 10.646], [6.229, 3.085, 11.901], [1.017, 6.05, 13.05], [5.575, 8.137, 16.333], [5.651, 5.91, 10.715], [2.45, 4.68, 5.84], [6.457, 4.384, 8.071], [3.416, 8.642, 6.304], [3.221, 0.674, 7.482], [8.053, 5.867, 9.38], [1.993, 8.897, 7.099], [6.089, 3.212, 7.02], [5.484, 7.218, 14.94], [8.752, 9.887, 7.365], [2.376, 6.126, 6.534], [6.188, 8.374, 7.854], [5.011, 3.895, 6.017], [3.764, 1.814, 9.954], [2.31, 5.234, 13.564], [4.342, 1.088, 11.283], [9.232, 0.253, 6.065], [7.273, 5.462, 10.75], [8.419, 2.725, 13.655], [0.744, 7.982, 7.626], [3.233, 3.182, 7.835], [9.786, 8.64, 7.537], [1.159, 7.461, 9.179], [7.53, 5.58, 7.858], [8.826, 3.444, 6.644], [0.48, 1.343, 7.682], [0.002, 1.269, 6.123], [3.533, 9.895, 5.273], [2.944, 5.441, 10.471], [3.462, 3.5, 6.236], [7.404, 2.807, 6.172], [4.726, 8.61, 7.237], [8.807, 0.345, 8.684], [3.287, 2.171, 5.329], [4.762, 3.814, 11.847], [3.953, 1.818, 8.384], [0.9, 1.47, 12.605], [2.821, 0.724, 5.876], [2.65, 5.258, 15.086], [9.991, 2.781, 5.716], [5.895, 1.536, 11.554], [9.069, 2.975, 8.186], [4.292, 5.289, 11.383], [6.768, 6.92, 7.436], [9.789, 1.638, 8.743], [0.836, 6.633, 6.696], [2.191, 2.144, 13.31], [7.237, 9.408, 7.191], [4.384, 10.065, 10.848], [10.387, 1.877, 10.2], [8.789, 2.0, 12.236], [3.229, 7.18, 5.622], [1.272, 0.677, 5.362], [9.39, 3.99, 13.91], [6.845, 3.252, 13.396], [6.087, 8.556, 9.481], [3.924, 4.47, 17.581], [8.684, 1.887, 17.318], [8.571, 2.684, 19.772], [9.646, 6.069, 23.488], [1.589, 6.075, 23.527], [7.157, 4.327, 21.719], [4.514, 4.55, 19.406], [0.441, 0.819, 23.108], [6.877, 0.696, 18.442], [9.684, 4.318, 21.53], [1.59, 9.568, 23.527], [6.922, 7.661, 17.145], [4.391, 6.081, 23.469], [9.23, 0.589, 18.908], [3.022, 9.573, 21.992], [9.616, 4.606, 19.466], [0.052, 7.936, 19.43], [8.053, 6.099, 12.001], [4.392, 2.58, 23.47], [0.66, 9.216, 15.428], [9.683, 7.821, 21.531], [4.432, 7.825, 21.51], [3.594, 0.757, 18.053], [6.233, 2.311, 16.346], [8.274, 6.076, 22.015], [0.474, 5.951, 19.72], [8.274, 2.576, 22.014], [0.442, 7.821, 23.109], [7.159, 7.828, 21.719], [5.682, 0.829, 23.102], [4.391, 9.578, 23.466], [9.52, 6.015, 13.441], [0.443, 4.32, 23.109], [1.903, 0.821, 21.709], [4.431, 4.324, 21.514], [9.546, 7.334, 17.685], [3.275, 8.757, 13.851], [0.427, 9.974, 19.482], [5.684, 4.328, 23.102], [7.579, 4.774, 17.564], [8.33, 6.106, 19.882], [6.831, 6.078, 23.532], [2.971, 2.622, 19.943], [1.906, 4.324, 21.712], [9.646, 9.577, 23.486], [9.399, 8.536, 15.741], [5.601, 9.752, 16.084], [1.593, 2.57, 23.527], [1.871, 7.948, 18.558], [5.684, 7.828, 23.099], [5.566, 6.28, 19.326], [9.549, 7.971, 13.55], [3.82, 7.85, 19.256], [7.373, 0.505, 16.218], [8.436, 9.212, 19.802], [3.023, 2.573, 21.995], [6.834, 2.58, 23.537], [7.156, 0.83, 21.72], [7.124, 2.86, 18.049], [6.831, 9.58, 23.533], [3.022, 6.076, 21.994], [2.009, 0.941, 19.339], [1.903, 7.824, 21.707], [8.274, 9.579, 22.013], [3.218, 9.734, 19.967], [5.602, 2.746, 19.399], [3.126, 6.006, 19.887], [4.43, 0.826, 21.513], [9.651, 2.57, 23.483], [9.682, 0.817, 21.528], [7.068, 7.676, 19.146], [5.08, 0.621, 19.374], [8.911, 5.77, 16.975], [7.932, 9.576, 14.845], [9.048, 6.337, 15.35], [3.002, 10.064, 15.921], [5.606, 9.064, 19.337], [1.103, 9.07, 13.041], [5.481, 8.124, 12.098], [5.085, 4.412, 15.609], [7.832, 9.232, 12.527], [0.506, 1.716, 18.367], [4.226, 7.806, 17.218], [0.109, 2.537, 16.112], [1.923, 5.813, 17.404], [8.507, 1.657, 14.811], [8.945, 9.964, 17.183], [4.511, 7.669, 13.552], [10.197, 4.623, 17.464]]}, "run_times": ["melt and quench of 2 cells with the learned potential PET-MAD, 64 runs (161 atoms): 2,512 to 5,317 s each on 4 vCPUs (AMD EPYC, Intel Xeon).", "r²SCAN relaxation, 128 runs (161 atoms): 124 to 1,238 s each on 16 vCPUs (AMD EPYC, Intel Xeon).", "HSE06 single point, 4 runs (161 atoms): 548 to 778 s each on 16 vCPUs (AMD EPYC, Intel Xeon)."]}